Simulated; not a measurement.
{"formula": "Ni2ZnGe2", "space_group": "P-3m1", "property": "Bader charges", "method": {"name": "r²SCAN, with Bader's analysis of the density", "program": "our DFT code", "known_error": "In our tests on over 100 crystals, our DFT code's and VASP's mean charges of an element differed by 0.01 e in the median, and by about 0.3 e at most, in perchlorates, where our DFT code's match a calculation with all the electrons."}, "notes": ["A Bader charge is not an oxidation state: in a salt it's usually smaller, and in an alloy it also counts how the atoms share the space.", "Our own script averages the atoms' charges, and gives any maximum of the density on a bond between two like atoms of a non-metal or metalloid to those atoms.", "Electrons between the atoms, as in an electride, count as an atom's unless the density has a maximum there."], "structure": {"cell": {"a": 4.1, "c": 4.704}, "sites": [["Ni", "2d", "1/3", "2/3", 0.1597], ["Zn", "1a", 0, 0, 0], ["Ge", "2d", "1/3", "2/3", 0.659]], "relaxed_in": "r²SCAN", "starting_structure": "a calculated one from the Alexandria database"}, "values": {"mean_charges_e": {"Ni": -0.27, "Zn": 0.38, "Ge": 0.08}, "mean_basin_volumes_Å3": {"Ni": 12.2, "Zn": 12.3, "Ge": 16.0}}, "ground_state": {"method": "r²SCAN", "program": "our DFT code", "energy_above_hull_meV_per_atom": 26, "magnetic_order": "none"}, "run_times": {"this_property": ["Our DFT code, r²SCAN single point with Bader charges (5 atoms, 1,617 k-points): 22 s on 4 vCPUs (AMD EPYC)."]}}